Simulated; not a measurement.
{"formula": "C5H5N5O2", "space_group": "P-1", "property": "relaxed structure and formation energy", "method": {"name": "r²SCAN+rVV10", "program": "dft", "known_error": "On molecular and organic crystals with hydrogen in our tests, none with a Hubbard U, it put 14 formation energies 0.1 eV per atom below their measured enthalpies, and made volumes 5% too small, on average. Its competing phases and elements may have used any of our builds. Put on one zero, their energies agreed within 0.13 meV per atom in nine of ten, but about one magnetic run in fifty ended in another state."}, "notes": ["The hull is built from a list of measured and predicted phases of these elements, in the same method. Most of those were relaxed by a learned potential and then loosely by DFT, which in a few left the potential's cell as it was.", "The formation energy leaves out zero-point energy, which matters with so much hydrogen.", "The cohesive energy is relative to free atoms, and not to free molecules.", "An organic compound can lie far above the hull and still keep, since its bonds change only over high barriers.", "The groups are judged by their atoms' distances, and leave out bonds to metals.", "A label such as C1 counts that element's sites, in the structure's order.", "The formation energy is relative to graphite, H₂ molecules, O₂ molecules and N₂ molecules.", "Our list of phases has no other structure of this formula, so none was compared."], "caution": "Some of these results are doubtful; see the notes after them.", "structure": {"cell": {"a": 6.8, "b": 9.769, "c": 11.284, "alpha": 89.65, "beta": 71.18, "gamma": 69.4}, "sites": [["C", "2i", 0.201, 0.3376, 0.0712], ["C", "2i", 0.2334, 0.8336, 0.3461], ["C", "2i", 0.2257, 0.1235, 0.9285], ["C", "2i", 0.238, 0.6205, 0.482], ["C", "2i", 0.2358, 0.0829, 0.116], ["C", "2i", 0.2567, 0.9756, 0.9449], ["C", "2i", 0.2632, 0.474, 0.4539], ["C", "2i", 0.2668, 0.58, 0.2871], ["C", "2i", 0.2695, 0.3614, 0.534], ["C", "2i", 0.2789, 0.8612, 0.859], ["H", "2i", 0.0427, 0.4193, 0.0725], ["H", "2i", 0.0739, 0.9158, 0.4037], ["H", "2i", 0.2143, 0.3434, 0.1645], ["H", "2i", 0.2307, 0.1046, 0.211], ["H", "2i", 0.2521, 0.8391, 0.2468], ["H", "2i", 0.2452, 0.3732, 0.6338], ["H", "2i", 0.2667, 0.8717, 0.7657], ["H", "2i", 0.2741, 0.6013, 0.192], ["H", "2i", 0.3372, 0.3584, 0.0012], ["H", "2i", 0.3677, 0.8539, 0.3659], ["O", "2i", 0.185, 0.8249, 0.6018], ["O", "2i", 0.1873, 0.3271, 0.8264], ["O", "2i", 0.2109, 0.6195, 0.6859], ["O", "2i", 0.2177, 0.1226, 0.7308], ["N", "2i", 0.2098, 0.692, 0.5947], ["N", "2i", 0.2092, 0.1947, 0.8241], ["N", "2i", 0.2135, 0.1896, 0.0405], ["N", "2i", 0.242, 0.6858, 0.3721], ["N", "2i", 0.2624, 0.9538, 0.0634], ["N", "2i", 0.2802, 0.4524, 0.3313], ["N", "2i", 0.2917, 0.2338, 0.4847], ["N", "2i", 0.2956, 0.7344, 0.9011], ["N", "2i", 0.3098, 0.6259, 0.9396], ["N", "2i", 0.3113, 0.1247, 0.4401]], "relaxed_in": "r²SCAN+rVV10", "before_relaxation": {"source": "a measured one from the Crystallography Open Database", "space_group": "P-1", "cell": {"a": 7.088, "b": 9.887, "c": 11.419, "alpha": 89.76, "beta": 73.24, "gamma": 69.09}, "sites": [["C", "2i", 0.1913, 0.335, 0.0749], ["C", "2i", 0.2225, 0.8307, 0.3505], ["C", "2i", 0.225, 0.1203, 0.9333], ["C", "2i", 0.2359, 0.617, 0.4817], ["C", "2i", 0.2372, 0.0814, 0.1159], ["C", "2i", 0.2564, 0.9763, 0.9493], ["C", "2i", 0.2635, 0.4741, 0.4543], ["C", "2i", 0.2682, 0.5781, 0.2913], ["C", "2i", 0.2709, 0.3626, 0.5324], ["C", "2i", 0.2779, 0.863, 0.865], ["H", "2i", 0.0548, 0.4016, 0.0738], ["H", "2i", 0.0856, 0.898, 0.3987], ["H", "2i", 0.204, 0.3434, 0.1558], ["H", "2i", 0.2366, 0.1006, 0.1955], ["H", "2i", 0.2394, 0.8398, 0.2647], ["H", "2i", 0.251, 0.3729, 0.6188], ["H", "2i", 0.273, 0.8699, 0.7869], ["H", "2i", 0.28, 0.6012, 0.2082], ["H", "2i", 0.3006, 0.3578, 0.0165], ["H", "2i", 0.331, 0.8519, 0.3722], ["O", "2i", 0.1777, 0.8187, 0.6019], ["O", "2i", 0.1808, 0.3206, 0.8322], ["O", "2i", 0.2113, 0.616, 0.6815], ["O", "2i", 0.2245, 0.1188, 0.7375], ["N", "2i", 0.2066, 0.6882, 0.594], ["N", "2i", 0.2094, 0.1909, 0.8297], ["N", "2i", 0.213, 0.1867, 0.0426], ["N", "2i", 0.24, 0.6829, 0.3747], ["N", "2i", 0.2636, 0.9539, 0.0658], ["N", "2i", 0.2835, 0.4517, 0.3333], ["N", "2i", 0.2968, 0.2358, 0.4828], ["N", "2i", 0.2973, 0.7371, 0.9053], ["N", "2i", 0.3149, 0.6298, 0.9419], ["N", "2i", 0.3179, 0.1289, 0.4385]]}}, "values": {"formation_energy_eV_per_atom": 0.036, "energy_above_hull_meV_per_atom": 483, "cohesive_energy_eV_per_atom": 4.66, "band_gap_eV": 1.79, "gap_is_direct": false, "least_direct_gap_eV": 1.82, "density_g_per_cm3": 1.68, "volume_Å3_per_atom": 9.69, "magnetic_order": "none", "covalent_groups_of_non_metals_per_formula_unit": {"C5H5N5O2": 1}, "dimensions_of_bonding": 0, "is_polar": false, "nearest_neighbours_Å": {"C–H": 1.08, "N–N": 1.13, "O–N": 1.25, "C–N": 1.3}, "neighbours": {"C1 and C2": "3 H at 1.09 Å and 1 N at 1.46 Å", "C3 and C4": "2 N at 1.38 to 1.39 Å and 1 C at 1.40 to 1.41 Å", "C5 and C8": "1 H at 1.08 Å and 2 N at 1.32 to 1.34 Å (N–C–N 114°)", "C6 and C7": "1 N at 1.36 Å and 2 C at 1.40 to 1.42 Å", "C9 and C10": "1 H at 1.08 Å, 1 N at 1.30 to 1.31 Å and 1 C at 1.42 Å (N–C–C 116 to 117°)", "H1, H2, H3, H4, H5, H6, H7, H8, H9 and H10": "1 C at 1.08 to 1.09 Å", "O1, O2, O3 and O4": "1 N at 1.25 Å", "N1 and N2": "2 O at 1.25 Å (123° apart) and 1 C at 1.38 Å", "N3 and N4": "3 C at 1.34 to 1.46 Å", "N5 and N6": "2 C at 1.32 to 1.36 Å (106° apart)", "N7 and N8": "1 N at 1.13 Å and 1 C at 1.30 to 1.31 Å (N–N–C 179°)", "N9 and N10": "1 N at 1.13 Å"}, "lowest_mixture_of_other_formulas": [{"formula": "NH4CH2O2N", "space_group": "Ibam", "share_of_atoms": 0.404, "formation_energy_eV_per_atom": -0.731, "structure_is_from": "the Materials Project"}, {"formula": "C", "share_of_atoms": 0.243}, {"formula": "N2", "space_group": "P4_2/mnm", "share_of_atoms": 0.206, "formation_energy_eV_per_atom": -0.047, "structure_is_from": "the Materials Project"}, {"formula": "NH4HCO3", "space_group": "Pccn", "share_of_atoms": 0.147, "formation_energy_eV_per_atom": -0.965, "structure_is_from": "the Materials Project"}], "energy_above_that_mixture_meV_per_atom": 483}, "measured": ["The calculation began from the structure of COD 7057179 (doi:10.1039/C7NJ04243D).", "Measured: volume 10.46 Å³/atom (295 K, diffraction)."], "notes_on_the_results": {"notes": ["DFT reaches this structure both by itself and after a learned potential has taken the relaxation's first steps. No distortion of lower symmetry was looked for, except any that an order of spins or orbitals brings, so the crystal may be unstable against one.", "Its volume ends 7% smaller than in the measured structure from which it began. The calculation leaves out thermal and zero-point expansion.", "The strongest bonds, judged by their lengths, form separate C₅H₅O₂N₅ groups, and the shortest contact between those is H–O at 2.16 Å. Between atoms other than H it is O–N at 2.93 Å.", "No moments survive from a start with parallel spins.", "The band gap is indirect, from the zone-boundary point k = (0, 0.5, 0) to the zone-boundary point k = (0.5, 0.5, 0.5). The least direct gap lies at a point near k = (0.27, 0.51, 0.22). Here k is in the reciprocal axes of the conventional cell.", "In our tests on crystals of molecules, so narrow a gap in r²SCAN+rVV10 was typically 25 to 40% narrower than HSE06's, which may itself be too narrow."]}, "run_times": {"relaxation_and_ground_state": ["The learned potential PET-MAD, first guess at the structure, which DFT may not use (68 atoms): 28 s on 4 vCPUs (Intel Xeon).", "r²SCAN+rVV10 single point, 2 runs (68 atoms, spin-polarised): 13 s (16 k-points) and 35 s (18 k-points) on 16 vCPUs.", "r²SCAN+rVV10 relaxation, 5 runs (68 atoms): from 9 s (16 k-points, 2 steps) to 2.5 min (18 k-points, 16 steps) on 16 vCPUs, summing to 4.6 min.", "r²SCAN+rVV10 single point with band energies, 2 runs (68 atoms, 16 k-points): 18 s (bands at 78 k-points) and 22 s (bands at 53 k-points) on 16 vCPUs (AMD EPYC).", "Together these used 99 vCPU-minutes."]}}